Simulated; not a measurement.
{"formula": "CrNb3(PO4)6", "space_group": "R3", "property": "band gap and magnetic moments under pressure", "method": {"name": "r²SCAN+U (U = 1 eV on Cr), from cells of slightly less and more volume with the shape and atoms relaxed, at 0 K", "program": "dft", "known_error": "In our tests of r²SCAN on nine mostly stiff crystals without moments, the gap's dE/d ln V was on average 1.0 eV from the measured one and its dE/dP 7 meV per GPa, though a soft crystal's error per GPa can be many times that, and those tests say nothing of a magnet's slopes."}, "notes": ["The remaining notes are on the crystal's structure and ground state.", "In our tests on oxides, the gap in r²SCAN with a U missed measured ones by 0.5 eV on average, and was about as often too wide as too narrow.", "r²SCAN+U can choose the wrong magnetic order, or give one to a crystal that really has none."], "caution": "Some of these results are doubtful; see the notes after them.", "structure": {"cell": {"a": 8.615, "c": 22.204}, "sites": [["Cr", "3a", 0, 0, 0.0013], ["Nb", "3a", 0, 0, 0.2176], ["Nb", "3a", 0, 0, 0.4991], ["Nb", "3a", 0, 0, 0.715], ["P", "9b", 0.0042, 0.2789, 0.1051], ["P", "9b", 0.0084, 0.7183, 0.6083], ["O", "9b", 0.0159, 0.824, 0.5513], ["O", "9b", 0.048, 0.2106, 0.7622], ["O", "9b", 0.013, 0.8199, 0.2661], ["O", "9b", 0.0558, 0.2088, 0.0518], ["O", "9b", 0.1535, 0.4739, 0.1165], ["O", "9b", 0.1609, 0.4731, 0.83], ["O", "9b", 0.1736, 0.709, 0.3286], ["O", "9b", 0.1812, 0.7209, 0.6161]], "relaxed_in": "r²SCAN+U (U = 1 eV on Cr)", "starting_structure": "a calculated one from the Materials Project"}, "values": {"gap_slope_with_pressure_meV_per_GPa": -9.9, "gap_slope_with_log_volume_eV": 0.66, "least_direct_gap_slope_with_log_volume_eV": 0.31, "log_moment_slope_with_log_volume": -0.04, "hydrostatic_bulk_modulus_GPa": 66.8}, "ground_state": {"method": "r²SCAN+U", "program": "dft", "energy_above_hull_meV_per_atom": 0, "band_gap_eV": 2.69, "magnetic_order": "ferromagnetic", "kind_of_order_is_decided_in_this_method": false}, "notes_on_the_results": {"notes": ["With 2% less and more volume (steps of 0.02 in ln V), and the shape and atoms relaxed, in the same magnetic order, the pressure changes by +1.19 and −1.48 GPa, which is a bulk modulus of 66.8 GPa. Each 1% of volume changes a by 0.18% and c by 0.64%.", "The r²SCAN+U gap changes by −13 meV when squeezed and by +14 meV when stretched, so dE/d ln V is 0.66 eV and dE/dP is −9.9 meV per GPa.", "The least direct gap changes by −3 meV when squeezed and by +10 meV when stretched, so its dE/d ln V is 0.31 eV and its dE/dP is −4.7 meV per GPa. The two sides differ, so that slope is rough.", "The integral of the spin density's size, which is 0.09 μB per atom, changes by +0.08% when squeezed and by −0.07% when stretched, so d ln m/d ln V is −0.04. The net moment doesn't change.", "A slope of under 1 eV in the volume is within the method's error, so even its sign is unsure.", "The remaining notes are on the crystal's structure and ground state.", "The magnetic order is undecided, since the lowest states are too close to rank with confidence. The spins lie 8.6 Å or more apart and hardly couple, so they would be paramagnetic at all but the lowest temperatures."]}, "run_times": {"this_property": ["r²SCAN+U relaxation in a fixed cell, 7 runs (34 atoms, 98 k-points, spin-polarised): from 83 s (5 steps) to 2.5 min (7 steps) on 16 vCPUs (AMD EPYC), summing to 13 min.", "r²SCAN+U single point with band energies, 3 runs (34 atoms, 98 k-points, bands at 31 k-points, spin-polarised): 53 to 56 s each on 16 vCPUs (AMD EPYC), summing to 2.8 min.", "Together these used 4.3 vCPU-hours."]}}